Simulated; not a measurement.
{"series": "surface segregation, as the crystal changes (dopant: B; its sublattice: cation sites; face: (0001)-2×2 with N adatoms; cover: H)", "what_changes": "the crystal", "about": "These values are gathered from the members' own records, and the series may have further members that aren't given here. A pair of members is compared in the methods that have both. The methods disagree on it if two put it in opposite orders, each by more than any stated margin, and it's otherwise too close to tell if one is within that margin. Signs are counted likewise. A percentage is null where the mean size is within the margin. Agreement between methods doesn't show that they're right.", "quantities": [{"quantity": "the segregation energy from a deep layer to the lowest site in the outermost layer of the atoms that it replaces, with any cover left in place, in eV", "methods_and_checks": ["Plane-wave PAW DFT on slabs in the DFT code, with no zero-point terms. The structures were relaxed with r²SCAN+rVV10, and any other method is a single point on those. This sort of step missed our check against measurements. Against 6 measured segregation enthalpies on Si(001) and Ge(001), r²SCAN+rVV10 was off by 0.29 eV on average (53% of their mean size), and too low in 4. On the same structures the error was 0.30 eV (53%) in HSE06-D3(BJ), 0.26 eV (47%) in rev-vdW-DF2, 0.28 eV (51%) in RPBE. Of 9 differences over 0.3 eV between those cases, r²SCAN+rVV10 had the right sign in 8, and was off by 0.39 eV (72%) on average. The references are all one laboratory's, from growth that may not have reached equilibrium, and no compound was checked. RPBE has no dispersion term, so can put a state that dispersion binds, as it does a large adsorbed molecule, far too high. The methods' agreement is therefore also counted without it. "], "members": [{"member": "AlN", "note": "Its own record lists a doubt.", "r²SCAN+rVV10": -0.93, "HSE06-D3(BJ)": -1.01, "rev-vdW-DF2": -0.89, "RPBE": -0.97, "ωB97M-V": -0.92}, {"member": "GaN", "note": "Its own record lists a doubt.", "r²SCAN+rVV10": -0.57, "HSE06-D3(BJ)": -0.69, "rev-vdW-DF2": -0.54, "RPBE": -0.64, "ωB97M-V": -0.56}], "agreement": {"margin": 0.03, "all methods but RPBE": {"on_each_member's_sign": {"agree": 2, "disagree": 0}, "on_each_pair's_order": {"agree": 1, "disagree": 0}}, "all methods": {"on_each_member's_sign": {"agree": 2, "disagree": 0}, "on_each_pair's_order": {"agree": 1, "disagree": 0}}, "HSE06-D3(BJ) against r²SCAN+rVV10": {"on_each_member's_sign": {"agree": 2, "disagree": 0}, "on_each_pair's_order": {"agree": 1, "disagree": 0}, "mean_difference": -0.1, "mean_absolute_difference_as_percent_of_the_mean_size": 13.3, "mean_absolute_difference_in_changes_between_members_as_percent_of_their_mean_size": 11.1}, "rev-vdW-DF2 against r²SCAN+rVV10": {"on_each_member's_sign": {"agree": 2, "disagree": 0}, "on_each_pair's_order": {"agree": 1, "disagree": 0}, "mean_difference": 0.035, "mean_absolute_difference_as_percent_of_the_mean_size": 4.7, "mean_absolute_difference_in_changes_between_members_as_percent_of_their_mean_size": 2.8}, "ωB97M-V against r²SCAN+rVV10": {"on_each_member's_sign": {"agree": 2, "disagree": 0}, "on_each_pair's_order": {"agree": 1, "disagree": 0}, "mean_difference": 0.01, "mean_absolute_difference_as_percent_of_the_mean_size": 1.3, "mean_absolute_difference_in_changes_between_members_as_percent_of_their_mean_size": 0.0}, "RPBE against r²SCAN+rVV10": {"on_each_member's_sign": {"agree": 2, "disagree": 0}, "on_each_pair's_order": {"agree": 1, "disagree": 0}, "mean_difference": -0.055, "mean_absolute_difference_as_percent_of_the_mean_size": 7.3, "mean_absolute_difference_in_changes_between_members_as_percent_of_their_mean_size": 8.3}}}, {"quantity": "the segregation energy from a deep layer to the lowest site in the second outermost layer of the atoms that it replaces, with any cover left in place, in eV", "methods_and_checks": ["Plane-wave PAW DFT on slabs in the DFT code, with no zero-point terms. The structures were relaxed with r²SCAN+rVV10, and any other method is a single point on those. This sort of step missed our check against measurements. Against 6 measured segregation enthalpies on Si(001) and Ge(001), r²SCAN+rVV10 was off by 0.29 eV on average (53% of their mean size), and too low in 4. On the same structures the error was 0.30 eV (53%) in HSE06-D3(BJ), 0.26 eV (47%) in rev-vdW-DF2, 0.28 eV (51%) in RPBE. Of 9 differences over 0.3 eV between those cases, r²SCAN+rVV10 had the right sign in 8, and was off by 0.39 eV (72%) on average. The references are all one laboratory's, from growth that may not have reached equilibrium, and no compound was checked. RPBE has no dispersion term, so can put a state that dispersion binds, as it does a large adsorbed molecule, far too high. The methods' agreement is therefore also counted without it. "], "members": [{"member": "AlN", "note": "Its own record lists a doubt.", "r²SCAN+rVV10": -0.28, "HSE06-D3(BJ)": -0.03, "rev-vdW-DF2": -0.3, "RPBE": -0.61, "ωB97M-V": -0.24}, {"member": "GaN", "note": "Its own record lists a doubt.", "r²SCAN+rVV10": -0.22, "HSE06-D3(BJ)": -0.24, "rev-vdW-DF2": -0.23, "RPBE": -0.24, "ωB97M-V": -0.23}], "agreement": {"margin": 0.03, "all methods but RPBE": {"on_each_member's_sign": {"agree": 1, "disagree": 0, "too_close_to_tell": 1}, "on_each_pair's_order": {"agree": 0, "disagree": 1}}, "all methods": {"on_each_member's_sign": {"agree": 1, "disagree": 0, "too_close_to_tell": 1}, "on_each_pair's_order": {"agree": 0, "disagree": 1}}, "HSE06-D3(BJ) against r²SCAN+rVV10": {"on_each_member's_sign": {"agree": 1, "disagree": 0, "too_close_to_tell": 1}, "on_each_pair's_order": {"agree": 0, "disagree": 1}, "mean_difference": 0.115, "mean_absolute_difference_as_percent_of_the_mean_size": 54.0, "mean_absolute_difference_in_changes_between_members_as_percent_of_their_mean_size": 450.0}, "rev-vdW-DF2 against r²SCAN+rVV10": {"on_each_member's_sign": {"agree": 2, "disagree": 0}, "on_each_pair's_order": {"agree": 1, "disagree": 0}, "mean_difference": -0.015, "mean_absolute_difference_as_percent_of_the_mean_size": 6.0, "mean_absolute_difference_in_changes_between_members_as_percent_of_their_mean_size": 16.7}, "ωB97M-V against r²SCAN+rVV10": {"on_each_member's_sign": {"agree": 2, "disagree": 0}, "on_each_pair's_order": {"agree": 0, "disagree": 0, "too_close_to_tell": 1}, "mean_difference": 0.015, "mean_absolute_difference_as_percent_of_the_mean_size": 10.0, "mean_absolute_difference_in_changes_between_members_as_percent_of_their_mean_size": 83.3}, "RPBE against r²SCAN+rVV10": {"on_each_member's_sign": {"agree": 2, "disagree": 0}, "on_each_pair's_order": {"agree": 1, "disagree": 0}, "mean_difference": -0.175, "mean_absolute_difference_as_percent_of_the_mean_size": 70.0, "mean_absolute_difference_in_changes_between_members_as_percent_of_their_mean_size": 516.7}}}]}